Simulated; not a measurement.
{"formula": "LaSeF", "space_group": "P6_3/mmc", "property": "point defect", "of": {"defect": "F on Se's site"}, "method": {"name": "r²SCAN supercell at one k-point, searched from several starting structures in PBEsol, relaxed in VASP, given its energies by single points in our DFT code, corrected for its size, and set against HSE06's band edges", "program": "VASP 6.6.1 for the supercells' structures, with our DFT code for their energies, our DFT code for the band edges and the permittivity, and pydefect 0.10.1 for the correction", "known_error": "This sort of defect wasn't checked systematically, but donors' levels deeper than 0.1 eV were 0.4 eV from measured ones on average, and anion vacancies' 0.6 eV; formation energies were 0.5 eV off for Schottky and Frenkel pairs, nearly all in halides, and a like calculation of neutral oxygen vacancies was 0.8 eV off. All those tests but the oxygen vacancies' had VASP's energies for the supercells, and not our DFT code's. The cells weren't relaxed again in our DFT code, which would usually change the energies only slightly."}, "notes": ["Charges from +1 to −1 were calculated, in a supercell of 48 atoms whose images lie 11.0 Å apart. There, at one mean-value k-point, away from Γ, VASP relaxed ten defect structures with PBEsol, and then, with r²SCAN, the best at each charge that the defect held. A relaxation stops, often at its first step in the second functional, once it is predicted to gain under 4 meV more in the first or 8 meV in the second, and that gain is counted. One that runs out of steps may have up to 50 meV left. The size correction (after Kumagai and Oba) uses a static permittivity of 18 to 21 by axis.", "The remaining notes are on the crystal's structure and ground state.", "The gap in r²SCAN is typically 20 to 30% too narrow, by our tests."], "caution": "Some of these results are doubtful; see the notes after them.", "structure": {"cell": {"a": 4.223, "c": 8.247}, "sites": [["La", "2c", "1/3", "2/3", 0.25], ["Se", "2a", 0, 0, 0], ["F", "2d", "1/3", "2/3", 0.75]], "relaxed_in": "r²SCAN", "starting_structure": "a calculated one from the Materials Project"}, "values": {"host_band_gap_eV": 2.63, "stable_charges": [1, 0], "further_charges_may_be_stable": true, "transition_levels": [{"charges": "+1/0", "above_valence_band_eV": 2.61, "below_conduction_band_eV": 0.02, "kind": "shallow donor"}], "formation_energy_with_fermi_level_at_valence_band_top_eV": {"+1": -1.12, "0": 1.49}, "formation_energy_with_fermi_level_in_mid_gap_eV": 0.2, "growth_for_these_energies": {"favours_the_defect": "most", "chemical_potentials_from_elements_at_0_K_eV": {"F": -5.53, "Se": -2.94}, "in_equilibrium_with": ["solid La₂SeF₄ (structure by analogy)", "solid LaSe from the Materials Project"]}, "opposite_growth": {"chemical_potentials_from_elements_at_0_K_eV": {"F": -4.13, "Se": -0.15}, "in_equilibrium_with": ["solid LaSe₂ from the Materials Project"], "adds_to_formation_energy_eV": 1.4}}, "ground_state": {"method": "r²SCAN", "program": "our DFT code", "energy_above_hull_meV_per_atom": 0, "magnetic_order": "none"}, "notes_on_the_results": {"notes": ["Aligned by the mean electrostatic potential, HSE06's valence-band top lies 0.30 eV below r²SCAN's, and its conduction-band bottom 0.17 eV above r²SCAN's, whose gap is 2.16 eV with the supercell's settings. Unless it is said below, a deep level stays put while those edges move, so its depth changes by that edge's shift.", "The formation energies and levels are from single points in our DFT code with r²SCAN, at the same k-point, on the structures that VASP relaxed: the perfect cell's and the defect's at a charge of +1. The elements' energies are our DFT code's too, as the chemical potentials are. The structures, the spins, the orbitals that decide which states count and the band masses are VASP's. So are r²SCAN's own gap and band edges above.", "The level (+1/0) is shallow: no deeper state of its electron was found by a search that began in PBEsol, and a hydrogen-like model with a calculated band mass of 0.45 free-electron masses binds it by roughly 0.018 eV.", "At a charge of +1, it has 3 La at 2.51 to 3.35 Å and 4 F at 2.67 to 3.09 Å, where Se had 6 La at 3.19 Å and 6 F at 3.19 Å (of which 3 La are now 3.44 to 3.99 Å away and 2 F are now 3.52 Å away), and lies 0.9 Å off the site.", "Much of the conduction-band bottom lies on La, whose 4f levels r²SCAN misplaces, so the defect's levels are less sure than usual. At a charge of −1 the extra electrons spread widely from each of the search's usual starting structures that settled in PBEsol, whose conduction band lies too low. So three distorted starting structures were relaxed again at a k-point where that band lies 0.34 eV higher. None gave a settled structure with those electrons localised in the gap. A DX centre isn't ruled out.", "F₂ is taken as no richer than at 1000 K and 1 bar, and all else is at 0 K. With the Fermi level less than 1.12 eV above the valence-band top its energy is below zero, so it would form until it had pushed the Fermi level back.", "Only the nearest neighbours are listed, so longer bonds may be left out. HSE06 often makes so wide a gap too narrow, by a few tenths of an eV or, in the widest, by over 2 eV, so levels may lie further from one edge or both than is given, and one just inside the true gap may be missed. The edges' error also passes into the formation energies of charged states, and of those with a shallow or localised carrier.", "The remaining notes are on the crystal's structure and ground state.", "Only estimates put some other structures of this formula higher, so one may still be lower. They rest partly on a stored DFT result in our DFT code's r²SCAN+D4, shifted by a fit to the scale of our DFT code's r²SCAN, and partly on structures that a learned potential relaxed, and DFT didn't."]}, "run_times": {"this_property": ["Our DFT code, r²SCAN single point, 3 runs: from 6 s (6 atoms, 108 k-points) to 17 s (48 atoms, 1 k-point, charged cell) on 4 vCPUs, summing to 29 s.", "Our DFT code, HSE06 single point (6 atoms, 108 k-points): 20 s on 16 vCPUs (AMD EPYC).", "Our DFT code, r²SCAN single point with band energies (6 atoms, 196 k-points, bands at 4 k-points): 6 s on 4 vCPUs (AMD EPYC).", "Our DFT code, r²SCAN DFPT Γ-point phonons, permittivity and Born charges with their ground state (6 atoms, 196 k-points, further k-points of its own for the field's response): 24 s on 16 vCPUs (AMD EPYC).", "pydefect, finite-size charge corrections, 16 runs: 2 to 4 s each on 4 vCPUs, summing to 39 s.", "Its runs, timed or not, include those on the perfect crystal, and any on an element, but not those behind its hull of competing phases."]}}